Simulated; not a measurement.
{"formula": "Mg2Pt6B", "space_group": "Fm-3m", "property": "relaxed structure and formation energy", "method": {"name": "r²SCAN", "program": "our DFT code", "known_error": "On alloys and other crystals with few anions or none in our tests, it missed measured formation enthalpies by 0.05 eV per atom and volumes by 1.5% on average. Its competing phases and elements may have used any of our builds. Put on one zero, their energies agreed within 0.13 meV per atom in nine of ten, but about one magnetic run in fifty ended in another state."}, "notes": ["A learned potential took the relaxation's first steps, and DFT finished it. No distortion of lower symmetry was looked for, except any that an order of spins or orbitals brings, so the crystal may be unstable against one.", "The values with spin–orbit coupling rest on a further run, with no atom moved. All the others leave it out. In our tests on six compounds, our DFT code and VASP differed by 0.01 eV per atom on average in the coupling's effect on the formation energy.", "The hull is built from a list of measured and predicted phases of these elements, in the same method. Most of those were relaxed by a learned potential and then loosely by DFT, which in a few left the potential's cell as it was.", "In our tests the cohesive energies of 22 transition metals missed by 0.4 eV per atom on average, and a compound carries its elements' errors in proportion.", "The states at the Fermi level are averaged over about 0.1 eV.", "The formation energy is relative to hcp Mg, fcc Pt and α-rhombohedral B.", "Our list of phases has no other structure of this formula, so none was compared."], "values": {"formation_energy_eV_per_atom": -0.702, "energy_above_hull_meV_per_atom": 0, "cohesive_energy_eV_per_atom": 5.56, "band_gap_eV": 0.0, "states_at_fermi_level_per_eV_per_atom": 0.47, "unenhanced_sommerfeld_coefficient_mJ_per_K2_per_mol_of_atoms": 1.12, "density_g_per_cm3": 15.49, "volume_Å3_per_atom": 14.65, "magnetic_order": "none", "formation_energy_with_spin_orbit_eV_per_atom": -0.662, "band_gap_with_spin_orbit_eV": 0.0, "states_at_fermi_level_with_spin_orbit_per_eV_per_atom": 0.46, "dimensions_of_bonding": 3, "is_polar": false, "nearest_neighbours_Å": {"Pt–B": 2.08, "Mg–Pt": 2.86}, "neighbours": {"Mg": "12 Pt at 2.86 Å [cuboctahedron]", "Pt": "1 B at 2.08 Å, 8 Pt (4 at 2.77 and 4 at 2.94 Å) and 4 Mg at 2.86 Å", "B": "6 Pt at 2.08 Å [BPt₆ octahedron]"}, "lowest_mixture_of_other_formulas": [{"formula": "MgPt3B", "space_group": "R-3m", "share_of_atoms": 0.556, "formation_energy_eV_per_atom": -0.608, "structure_is_from": "OQMD"}, {"formula": "MgPt3", "space_group": "Pm-3m", "share_of_atoms": 0.444, "formation_energy_eV_per_atom": -0.625, "structure_is_from": "the Materials Project"}], "energy_above_that_mixture_meV_per_atom": -86}, "structure": {"cell": {"a": 8.08}, "sites": [["Mg", "8c", 0.25, 0.25, 0.25], ["Pt", "24e", 0.2575, 0, 0], ["B", "4a", 0, 0, 0]], "relaxed_in": "r²SCAN", "before_relaxation": {"source": "a calculated one from the Alexandria database", "space_group": "Fm-3m", "cell": {"a": 8.15}, "sites": [["Mg", "8c", 0.25, 0.25, 0.25], ["Pt", "24e", 0.2575, 0, 0], ["B", "4a", 0, 0, 0]]}}, "notes_on_the_results": {"notes": ["The relaxed crystal is itself among the listed phases, one from Alexandria.", "No lower state came from starting with parallel spins."]}, "run_times": {"relaxation_and_ground_state": ["The learned potential PET-MAD, first guess at the structure, which DFT may not use (9 atoms): 13 s on 4 vCPUs (Intel Xeon).", "Our DFT code, r²SCAN single point, 5 runs (9 atoms): from 7 s (6×6×6 k-mesh, light settings) to 22 s (6×6×6 k-mesh, spin-polarised, light settings) on 4 vCPUs (Intel Xeon), summing to 59 s.", "Our DFT code, r²SCAN relaxation (9 atoms, 7×7×7 k-mesh, 5 steps): 13 s on 4 vCPUs (Intel Xeon).", "Our DFT code, r²SCAN single point with band energies (9 atoms, 7×7×7 k-mesh, bands at 72 k-points): 24 s on 4 vCPUs (Intel Xeon).", "Our DFT code, r²SCAN single point with density of states (9 atoms, 5×5×5 k-mesh, 10×10×10 k-mesh for the density of states): 14 s on 4 vCPUs (Intel Xeon).", "Our DFT code, r²SCAN+SOC single point with density of states (9 atoms, 5×5×5 k-mesh, 10×10×10 k-mesh for the density of states): 6 s on 16 vCPUs (AMD EPYC).", "Together these used 9.8 vCPU-minutes."]}}